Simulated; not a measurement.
{"subject": "A step of wet etching: the Si–Si bond of Si(SiH₃)F₂–SiH₃, attacked in water by HO₂⁻, keeping its O–O bond, with 3 further water molecules", "context": "The cluster is a free molecule that stands for one site of silicon, with no lattice to hold it. The etchant is met in the SC-1 clean. Clusters and etchants are crossed systematically, so this needn't be a workable etch, and one step's rate isn't a film's etch rate.", "cluster_smiles": "F[Si:1](F)([SiH3])[SiH3:2]", "etchant_smiles": "[O-:3]O", "numbered_atoms": "1 is the centre, 2 leaves it, and 3 or an atom like it attacks. Protons on N, O, S and halogens are free to move, so the names are of the starting forms.", "total_charge": -1, "method": {"search": "A learned potential (OrbMol-v2), with a correction for the solvent that we fitted to DFT, searched at random for the complexes, intermediates and saddles, with protons passing directly or by way of the other molecules. It kept only paths on which the named etchant breaks the named bond, though a water may bind the centre too, and which leave the cluster's other bonds whole. So an attack by another of the molecules, on another bond or on a capping group may be faster. Most of that search ran on a quicker network that we taught to copy the potential, which then refined the lowest. All structures are closed shells, so no path by way of radicals, or of the solid's own electrons and holes, was searched.", "structures_and_vibrations": "B3LYP-D4 in PySCF, in a C-PCM continuum of water with SMD's radii (but at least 2 Å for metals), then converged the lowest candidates, followed each saddle downhill to both its ends by relaxations in short steps, and gave the vibrations, by differences of its forces. Its basis is def2-SVP on H to F, and def2-TZVP on heavier atoms without the main groups' f functions, with diffuse functions on N, chalcogens and halogens. Every structure, vibration and energy here is from DFT or beyond. ", "energies": "Final energies are single points by PySCF, in the def2-TZVPD basis with density fitting, in SMD's continuum of water at 25 °C, with SMD18's radii for Br and I and at least 2 Å for each metal. Elements past Kr have def2's scalar-relativistic core potentials, and there is no other relativity, no spin–orbit coupling and no counterpoise correction. The second continuum is C-PCM, with 1.2 times the van der Waals radii (1.32 Å for H, and at least 2.4 Å for metals) and no surface tensions. The values in a vacuum are on the same structures. There most ions with two or more negative charges don't bind their last electrons, which only the basis holds in. CCSD(T) is a composite estimate of its basis limit in a vacuum, with ωB97M-V's solvation energy added: Hartree–Fock in quadruple zeta, MP2's correlation extrapolated from triple and quadruple zeta (both by PySCF), and Psi4's DLPNO-CCSD(T) less its local MP2 in triple zeta, with its normal cut-offs, but for a tight one on pairs and looser ones on triples. The bases are jun-cc-pV(n+d)Z for H, B to F and Al to Cl, cc-pwCVnZ for the d block, and aug-cc-pwCVnZ less its highest diffuse shell for the heavier p block, with core potentials from Cu on. The d block's outer cores and the heavier p block's d shells are correlated, and other cores are frozen. On 14 small reactions of ours, the local approximation was 0.014 eV (0.6% of their mean size) from canonical CCSD(T) on average, and at most 0.04 eV (3%), and bound every complex a little too weakly.", "charges_and_bond_orders": "Charges, Wiberg's bond orders (both in intrinsic atomic orbitals) and frontier levels are ωB97M-V's in SMD. Atoms are numbered by their lines in that point's own structure, and angles are in degrees.", "free_energies": "A free energy adds to each method's energy the zero-point and thermal terms of a rigid rotor and harmonic oscillator, with Grimme's free-rotor entropy for soft modes, at 1 mol/L. Each state is the lowest arrangement that was found for it, with no symmetry number or entropy of conformers, so values are for one bond. Changes of conformer and of hydrogen bonds, the moves of protons away from an intermediate's centre or within the reactants' and products' complexes, and a metal's uptake of water are all taken to be fast.", "barriers_and_rates": "The barrier is the largest rise in free energy along the path, from the separate reactants, their complex, or any intermediate that is reached before that rise's top. B3LYP-D4, with estimated thermal terms, judges which minima off the path are so reached. But where such a minimum seemed deep enough to raise the barrier, and its way in lay within about 30 kJ/mol of that top, ωB97M-V at 25 °C settles it for all methods. Every method's barrier is along the path that is lowest by ωB97M-V, which needn't be its own lowest. Rates are Eyring's, with no tunnelling or recrossing. The continuum is that of pure water at 25 °C at every temperature, which is a rough stand-in for a hot or concentrated bath, and its own entropy is counted in the energy. Bringing molecules together costs a gas's entropy here, so a barrier from the separate reactants probably grows too fast with temperature, by roughly 15 kJ/mol in 100 K, and these rates give no reliable activation energy. One sort of minimum off the path doesn't count towards the barrier: one with another of the molecules on its centre, if breaking the named bond from there was found to be clearly easier than returning to the path."}, "known_errors": "These calculations missed their check against measurements, in every method. On 31 measured rates of molecules in water, ωB97M-V's barriers are 13 kJ/mol (17%) off on average, which is over a hundredfold in rate. It orders 49 of 53 clearly different pairs of molecules' rates rightly, but its differences are about as far off as the measured ones are large. Against 19 etch rates of Si, Ge and their compounds, each taken as one site's barrier, it's 27 kJ/mol (30%) off, and orders only 16 of 21 clear pairs rightly, so it doesn't predict selectivities. Its 22 activation energies are 30 kJ/mol (51%) too low on average. No molecule tested an oxidation, fluoride's attack on Si, or any bond of Si or Ge but Si–O, and nothing tested HfO₂, ZrO₂, a low-k film or any III–V compound but AlN. For Si–Si and Si–H bonds, ωB97M-V's barriers are 4 kJ/mol (5%) off on average against five etch rates of silicon, in baths with no oxidant. In our own tests, three new searches in place of the one, with an earlier and less thorough way of following them up, moved 102 barriers by 4 kJ/mol (6%) on average, 13 of them by over 10, and by at most 26. Converging and vibrating the structures again in a triple-zeta basis on every atom moved 21 smaller cases' barriers by 1.2 kJ/mol (1.4%) on average, and by at most 4. The forces leave out the grid's response. Adding it, on a finer grid, moved 34 structures' free energies by 0.3 kJ/mol on average (0.4% of a typical barrier), and by at most 3.", "separate_reactants": {"about": "The zero of every level is the cluster alone at 1 mol/L, and the etchant together with its waters at 1 mol/L, each in the continuum. The etchant's waters are arranged as in a further search, for forms with fewer hydrogen bonds, whose softer vibrations lower the free energy. ", "cluster": {"centre": "Si2", "centre's_charge": 1.17, "centre's_neighbours": [{"atoms": "Si2–Si5", "group": "SiH₃, which leaves", "length_ang": 2.356, "bond_order": 0.94, "charge": 0.35}, {"atoms": "Si2–F1", "group": "F", "length_ang": 1.63, "bond_order": 0.62, "charge": -0.58, "hydrogen_bonds_accepted": 0, "angle_from_the_leaving_atom": 108}, {"atoms": "Si2–F3", "group": "F", "length_ang": 1.63, "bond_order": 0.62, "charge": -0.58, "hydrogen_bonds_accepted": 0, "angle_from_the_leaving_atom": 108}, {"atoms": "Si2–Si4", "group": "SiH₃", "length_ang": 2.356, "bond_order": 0.94, "charge": 0.35, "angle_from_the_leaving_atom": 120}], "highest_filled_eV": -9.652, "lowest_empty_eV": 0.825}, "etchant_with_its_waters": {"molecules": "HO₂⁻ + 3 H₂O", "highest_filled_eV": -8.871, "imaginary_modes_counted_as_real_per_cm": ["54i"]}}, "mechanism": "associative: the centre takes a new group, and the bond breaks afterwards", "lowest_path_found": [{"point": "the reactants' complex", "molecules": "Si₃H₆F₂ + HO₂⁻ + 3 H₂O", "free_energy_at_25_C_kJ_per_mol": {"ωB97M-V": 28.1, "PBE0-D3(BJ)": 38.8, "r²SCAN-D4": 30.9, "LC-ωPBE-D3(BJ)": 35.7, "CCSD(T)": 39.4, "ωB97M-V in C-PCM": 24.4}, "energy_without_thermal_terms_by_ωB97M-V_kJ_per_mol": -43.1, "centre": "Si2", "centre's_charge": 1.15, "centre's_neighbours": [{"atoms": "Si2–Si5", "group": "SiH₃, which leaves", "length_ang": 2.34, "bond_order": 0.94, "charge": 0.36}, {"atoms": "Si2–F1", "group": "F", "length_ang": 1.655, "bond_order": 0.57, "charge": -0.61, "hydrogen_bonds_accepted": 0, "angle_from_the_leaving_atom": 105}, {"atoms": "Si2–F3", "group": "F", "length_ang": 1.647, "bond_order": 0.59, "charge": -0.6, "hydrogen_bonds_accepted": 0, "angle_from_the_leaving_atom": 108}, {"atoms": "Si2–Si4", "group": "SiH₃", "length_ang": 2.34, "bond_order": 0.94, "charge": 0.36, "angle_from_the_leaving_atom": 129}]}, {"point": "held point 1", "what": "No lower saddle was found for this part, in which Si2–O6 forms. In its place this is the structure relaxed with Si2–O6 held apart, from which DFT falls to the bonded side when it's let go.", "force_left_on_that_bond_eV_per_ang": 0.07, "free_energy_at_25_C_kJ_per_mol": {"ωB97M-V": 31.7, "PBE0-D3(BJ)": 37.6, "r²SCAN-D4": 30.9, "LC-ωPBE-D3(BJ)": 36.8, "CCSD(T)": 36.1, "ωB97M-V in C-PCM": 34.7}, "energy_without_thermal_terms_by_ωB97M-V_kJ_per_mol": -31.8, "centre": "Si2", "centre's_charge": 1.15, "centre's_neighbours": [{"atoms": "Si2–Si5", "group": "SiH₃, which leaves", "length_ang": 2.355, "bond_order": 0.94, "charge": 0.36}, {"atoms": "Si2–F1", "group": "F", "length_ang": 1.64, "bond_order": 0.6, "charge": -0.59, "hydrogen_bonds_accepted": 0, "angle_from_the_leaving_atom": 104}, {"atoms": "Si2–F3", "group": "F", "length_ang": 1.634, "bond_order": 0.61, "charge": -0.58, "hydrogen_bonds_accepted": 0, "angle_from_the_leaving_atom": 110}, {"atoms": "Si2–Si4", "group": "SiH₃", "length_ang": 2.353, "bond_order": 0.94, "charge": 0.36, "angle_from_the_leaving_atom": 127}, {"atoms": "Si2–O6", "group": "O(O)", "length_ang": 3.368, "bond_order": 0.03, "charge": -0.55, "hydrogen_bonds_accepted": 3, "angle_from_the_leaving_atom": 72}]}, {"point": "intermediate 1", "what": "an adduct", "molecules": "Si₃H₇O₂F₂⁻ + 3 H₂O", "free_energy_at_25_C_kJ_per_mol": {"ωB97M-V": -36.8, "PBE0-D3(BJ)": -29.7, "r²SCAN-D4": -38.2, "LC-ωPBE-D3(BJ)": -27.1, "CCSD(T)": -29.6, "ωB97M-V in C-PCM": -45.8}, "energy_without_thermal_terms_by_ωB97M-V_kJ_per_mol": -114.2, "centre": "Si2", "centre's_charge": 1.18, "centre's_neighbours": [{"atoms": "Si2–Si5", "group": "SiH₃, which leaves", "length_ang": 2.367, "bond_order": 0.89, "charge": 0.3}, {"atoms": "Si2–F1", "group": "F", "length_ang": 1.751, "bond_order": 0.44, "charge": -0.66, "hydrogen_bonds_accepted": 0, "angle_from_the_leaving_atom": 88}, {"atoms": "Si2–F3", "group": "F", "length_ang": 1.678, "bond_order": 0.55, "charge": -0.6, "hydrogen_bonds_accepted": 1, "angle_from_the_leaving_atom": 119}, {"atoms": "Si2–Si4", "group": "SiH₃", "length_ang": 2.359, "bond_order": 0.91, "charge": 0.3, "angle_from_the_leaving_atom": 127}, {"atoms": "Si2–O6", "group": "O(O)", "length_ang": 1.808, "bond_order": 0.53, "charge": -0.55, "hydrogen_bonds_accepted": 1, "angle_from_the_leaving_atom": 87}]}, {"point": "saddle 1", "what": "Between the two ends of its descents, Si2–O7 forms, Si2–Si5 breaks and H17 moves from O7 to Si5.", "unstable_mode_per_cm": "631i", "that_mode_mostly_changes": ["O7–H17", "Si5–H17"], "free_energy_at_25_C_kJ_per_mol": {"ωB97M-V": 24.0, "PBE0-D3(BJ)": 30.4, "r²SCAN-D4": 17.6, "LC-ωPBE-D3(BJ)": 42.0, "CCSD(T)": 35.9, "ωB97M-V in C-PCM": 18.8}, "energy_without_thermal_terms_by_ωB97M-V_kJ_per_mol": -37.6, "centre": "Si2", "centre's_charge": 1.56, "centre's_neighbours": [{"atoms": "Si2–Si5", "group": "SiH₃, which leaves", "length_ang": 3.433, "bond_order": 0.1, "charge": -0.02}, {"atoms": "Si2–F1", "group": "F", "length_ang": 1.617, "bond_order": 0.62, "charge": -0.57, "hydrogen_bonds_accepted": 0, "angle_from_the_leaving_atom": 70}, {"atoms": "Si2–F3", "group": "F", "length_ang": 1.622, "bond_order": 0.61, "charge": -0.58, "hydrogen_bonds_accepted": 0, "angle_from_the_leaving_atom": 169}, {"atoms": "Si2–Si4", "group": "SiH₃", "length_ang": 2.338, "bond_order": 0.92, "charge": 0.34, "angle_from_the_leaving_atom": 79}, {"atoms": "Si2–O6", "group": "O(O)", "length_ang": 1.664, "bond_order": 0.73, "charge": -0.56, "hydrogen_bonds_accepted": 1, "angle_from_the_leaving_atom": 83}, {"atoms": "Si2–O7", "group": "OH(O)", "length_ang": 2.668, "bond_order": 0.03, "charge": -0.45, "hydrogen_bonds_accepted": 1, "angle_from_the_leaving_atom": 59}], "other_changing_bonds": [{"atoms": "Si5–H17", "length_ang": 1.896, "bond_order": 0.47}, {"atoms": "O7–H17", "length_ang": 1.175, "bond_order": 0.45}]}, {"point": "the products' complex", "molecules": "Si₂H₅O₃F₂⁻ + SiH₄ + 2 H₂O", "free_energy_at_25_C_kJ_per_mol": {"ωB97M-V": -144.8, "PBE0-D3(BJ)": -114.8, "r²SCAN-D4": -136.5, "LC-ωPBE-D3(BJ)": -124.9, "CCSD(T)": -135.7, "ωB97M-V in C-PCM": -150.9}, "energy_without_thermal_terms_by_ωB97M-V_kJ_per_mol": -218.5, "centre": "Si2", "centre's_charge": 1.61, "centre's_neighbours": [{"atoms": "Si2–Si5", "group": "SiH₄, which leaves", "length_ang": 4.228, "bond_order": 0, "charge": 0.58}, {"atoms": "Si2–F1", "group": "F", "length_ang": 1.651, "bond_order": 0.58, "charge": -0.61, "hydrogen_bonds_accepted": 0}, {"atoms": "Si2–F3", "group": "F", "length_ang": 1.731, "bond_order": 0.48, "charge": -0.65, "hydrogen_bonds_accepted": 0}, {"atoms": "Si2–Si4", "group": "SiH₃", "length_ang": 2.362, "bond_order": 0.85, "charge": 0.26}, {"atoms": "Si2–O6", "group": "O(O)", "length_ang": 1.781, "bond_order": 0.52, "charge": -0.54, "hydrogen_bonds_accepted": 1}, {"atoms": "Si2–O10", "group": "OH", "length_ang": 1.68, "bond_order": 0.69, "charge": -0.89, "hydrogen_bonds_accepted": 1}]}], "barrier": {"at_25_C_kJ_per_mol": {"ωB97M-V": 60.8, "PBE0-D3(BJ)": 60.0, "r²SCAN-D4": 55.8, "LC-ωPBE-D3(BJ)": 69.1, "CCSD(T)": 65.6, "ωB97M-V in C-PCM": 64.6}, "range_over_the_methods_kJ_per_mol": 13.3, "that_range_as_percent_of_ωB97M-V's_barrier": 22, "by_ωB97M-V_it_runs": "from intermediate 1 to saddle 1", "its_parts_by_ωB97M-V_kJ_per_mol": {"energy_in_a_vacuum": 83.6, "the_continuum": -7.0, "zero_point_energy": -16.7, "thermal_enthalpy": 0.4, "minus_T_times_entropy": 0.5}, "the_same_rise_by_the_structures'_B3LYP-D4_kJ_per_mol": 63.4}, "rates": [{"celsius": 25, "barrier_by_ωB97M-V_kJ_per_mol": 60.8, "log10_of_the_rate_per_second_with_1_mol_per_L_of_etchant": {"ωB97M-V": 2.1, "PBE0-D3(BJ)": 2.3, "r²SCAN-D4": 3.0, "LC-ωPBE-D3(BJ)": 0.7, "CCSD(T)": 1.3, "ωB97M-V in C-PCM": 1.5}}, {"celsius": 80, "barrier_by_ωB97M-V_kJ_per_mol": 61.0, "log10_of_the_rate_per_second_with_1_mol_per_L_of_etchant": {"ωB97M-V": 3.8, "PBE0-D3(BJ)": 4.0, "r²SCAN-D4": 4.6, "LC-ωPBE-D3(BJ)": 2.6, "CCSD(T)": 3.1, "ωB97M-V in C-PCM": 3.3}}], "other_minima": [{"point": "intermediate 2", "what": "an adduct", "molecules": "Si₃H₇OF₂⁻ + H₂O₂ + 2 H₂O", "free_energy_at_25_C_kJ_per_mol": {"ωB97M-V": -37.7, "PBE0-D3(BJ)": -31.5, "r²SCAN-D4": -35.1, "LC-ωPBE-D3(BJ)": -32.6, "CCSD(T)": -26.5, "ωB97M-V in C-PCM": -45.5}, "energy_without_thermal_terms_by_ωB97M-V_kJ_per_mol": -119.0, "centre": "Si2", "centre's_charge": 1.18, "centre's_neighbours": [{"atoms": "Si2–Si5", "group": "SiH₃, which leaves", "length_ang": 2.354, "bond_order": 0.91, "charge": 0.29}, {"atoms": "Si2–F1", "group": "F", "length_ang": 1.732, "bond_order": 0.46, "charge": -0.66, "hydrogen_bonds_accepted": 0, "angle_from_the_leaving_atom": 95}, {"atoms": "Si2–F3", "group": "F", "length_ang": 1.86, "bond_order": 0.36, "charge": -0.64, "hydrogen_bonds_accepted": 1, "angle_from_the_leaving_atom": 85}, {"atoms": "Si2–Si4", "group": "SiH₃", "length_ang": 2.354, "bond_order": 0.91, "charge": 0.31, "angle_from_the_leaving_atom": 124}, {"atoms": "Si2–O9", "group": "OH", "length_ang": 1.692, "bond_order": 0.69, "charge": -0.88, "hydrogen_bonds_accepted": 1, "angle_from_the_leaving_atom": 117}]}], "ways_into_side_wells": [{"from": "the reactants' complex", "to": "intermediate 2", "point": "saddle 2", "what": "Between the two ends of its descents, Si2–O10 forms and H23 moves from O10 to O6.", "unstable_mode_per_cm": "82i", "that_mode_mostly_changes": ["Si2–O10"], "free_energy_at_25_C_kJ_per_mol": {"ωB97M-V": 27.6, "PBE0-D3(BJ)": 36.7, "r²SCAN-D4": 29.1, "LC-ωPBE-D3(BJ)": 33.6, "CCSD(T)": 40.3, "ωB97M-V in C-PCM": 23.0}, "energy_without_thermal_terms_by_ωB97M-V_kJ_per_mol": -44.4, "note": "By ωB97M-V, with the thermal terms, it lies under a neighbouring minimum, and so is no barrier from that side.", "centre": "Si2", "centre's_charge": 1.15, "centre's_neighbours": [{"atoms": "Si2–Si5", "group": "SiH₃, which leaves", "length_ang": 2.338, "bond_order": 0.94, "charge": 0.35}, {"atoms": "Si2–F1", "group": "F", "length_ang": 1.678, "bond_order": 0.54, "charge": -0.63, "hydrogen_bonds_accepted": 0, "angle_from_the_leaving_atom": 101}, {"atoms": "Si2–F3", "group": "F", "length_ang": 1.648, "bond_order": 0.59, "charge": -0.6, "hydrogen_bonds_accepted": 0, "angle_from_the_leaving_atom": 111}, {"atoms": "Si2–Si4", "group": "SiH₃", "length_ang": 2.338, "bond_order": 0.94, "charge": 0.35, "angle_from_the_leaving_atom": 131}, {"atoms": "Si2–O10", "group": "OH₂", "length_ang": 2.315, "bond_order": 0.2, "charge": -0.8, "hydrogen_bonds_accepted": 0, "angle_from_the_leaving_atom": 79}], "other_changing_bonds": [{"atoms": "O6–H23", "length_ang": 1.434, "bond_order": 0.25}, {"atoms": "O10–H23", "length_ang": 1.062, "bond_order": 0.6}]}], "net_reaction": {"about": "That bond's reaction with the neutral reagent, between separate molecules in the continuum with no explicit water, each at 1 mol/L but for water, which is pure. Against eight measured equilibria, ωB97M-V's net reactions are 28 kJ/mol (109%) too favourable for the four in which HF replaces a borate's OH, and 6 (47%) off on average for the rest.", "smiles": "F[Si](F)([SiH3])[SiH3] + OO >> OO[Si](F)(F)[SiH3] + [SiH4]", "free_energy_at_25_C_kJ_per_mol": {"ωB97M-V": -100.3, "PBE0-D3(BJ)": -78.4, "r²SCAN-D4": -96.9, "LC-ωPBE-D3(BJ)": -83.1, "CCSD(T)": -97.6, "ωB97M-V in C-PCM": -105.2}, "energy_without_thermal_terms_by_ωB97M-V_kJ_per_mol": -98.0}, "other_saddles_or_held_points": {"about": "These are the structures' own B3LYP-D4 energies, with no thermal terms, above the reactants' complex. None is on the paths above.", "list": [{"between": ["the products' complex", "an intermediate with the bond broken and a new group on the centre"], "is_a_saddle": true, "energy_kJ_per_mol": 21.6, "changing_bonds_ang": ["Si–O 2.43", "Si–H 1.89", "O–H 1.18"]}, {"between": ["intermediate 1", "an intermediate with the bond broken and a new group on the centre"], "is_a_saddle": true, "energy_kJ_per_mol": 22.0, "changing_bonds_ang": ["Si–Si 3.37"]}, {"between": ["the products' complex", "an adduct"], "is_a_saddle": true, "energy_kJ_per_mol": 49.0, "changing_bonds_ang": ["Si–Si 3.27", "Si–H 2.63"]}]}, "starts_in_the_search": 7444, "doubts": ["Some of these results are doubtful; see the notes after them."], "series": ["Si–SiH₃, with F or SiH₃ on the centre, in which what changes is the number of SiH₃ groups on the centre", "Si(SiH₃)–SiH₃, with H or F on the centre, in which what changes is the number of F groups on the centre", "Si(SiH₃)–SiH₃, with OH or F on the centre, in which what changes is the number of F groups on the centre", "MF₂ with two M′H₃ groups, one of which leaves, in which what changes is the elements M and M′", "Si(SiH₃)F₂–SiH₃ with each etchant"], "structures_ang": {"the separate cluster": ["F 0.910 0.989 1.767", "Si 0.670 0.075 0.439", "F 2.112 -0.649 0.212", "Si 0.292 1.518 -1.384", "Si -0.909 -1.588 0.980", "H 1.452 2.432 -1.536", "H -0.944 2.298 -1.127", "H 0.124 0.700 -2.611", "H -2.196 -0.929 1.316", "H -0.420 -2.374 2.141", "H -1.090 -2.474 -0.197"], "the reactants' complex": ["F 2.931 -0.058 -1.733", "Si 2.009 -0.228 -0.370", "F 3.205 -0.693 0.661", "Si 1.382 1.948 0.220", "Si 0.651 -2.088 -0.788", "O -1.833 0.197 1.579", "O -2.619 -0.987 1.944", "O -2.413 0.577 -0.902", "O -0.046 0.651 -2.238", "O 0.594 -0.589 1.839", "H 2.020 2.304 1.518", "H 1.864 2.922 -0.798", "H -0.083 2.102 0.362", "H 1.133 -3.244 0.017", "H 0.743 -2.474 -2.223", "H -0.769 -1.845 -0.456", "H -3.202 -0.649 2.643", "H -2.882 1.423 -0.945", "H -2.194 0.439 0.092", "H 0.963 -0.171 2.631", "H -0.143 0.103 -3.030", "H -0.933 0.623 -1.791", "H -0.378 -0.262 1.770"], "held point 1": ["F 2.264 -0.249 2.889", "Si 1.388 -0.232 1.503", "F 2.527 0.133 0.390", "Si 0.768 -2.480 1.181", "Si -0.062 1.602 1.783", "O -0.428 0.109 -1.313", "O -0.321 -0.910 -2.356", "O 1.469 1.837 -1.883", "O -2.366 1.651 -2.261", "O -2.031 -0.830 0.549", "H 0.290 -2.744 -0.196", "H -0.260 -2.874 2.173", "H 1.998 -3.286 1.415", "H 0.794 2.759 2.161", "H -0.973 1.293 2.914", "H -0.841 1.939 0.575", "H 0.133 -1.639 -1.899", "H 2.213 1.570 -1.323", "H 0.748 1.169 -1.661", "H -2.327 -1.709 0.272", "H -1.925 2.319 -2.806", "H -1.620 1.076 -1.910", "H -1.437 -0.504 -0.196"], "intermediate 1": ["F 3.208 0.339 0.405", "Si 1.568 0.244 -0.199", "F 1.043 0.953 1.228", "Si 2.048 1.796 -1.909", "Si 1.833 -2.108 -0.272", "O -0.132 -0.026 -0.752", "O -0.854 1.209 -1.046", "O -1.618 1.822 1.494", "O -3.148 -0.367 2.148", "O -2.142 -1.689 -0.005", "H 1.835 3.204 -1.462", "H 1.242 1.600 -3.146", "H 3.480 1.710 -2.320", "H 2.888 -2.450 -1.269", "H 2.318 -2.610 1.046", "H 0.629 -2.909 -0.628", "H -1.214 1.466 -0.153", "H -0.721 1.567 1.770", "H -2.195 1.074 1.785", "H -4.095 -0.226 1.997", "H -2.841 -0.913 1.379", "H -1.762 -2.561 0.178", "H -1.370 -1.125 -0.272"], "saddle 1": ["F 0.299 1.512 -2.405", "Si 0.118 0.305 -1.345", "F -0.442 -0.855 -2.331", "Si 2.113 -0.433 -0.375", "Si 1.161 3.152 0.266", "O -1.241 0.523 -0.410", "O -1.068 1.136 0.896", "O -0.870 -3.133 0.529", "O -0.324 -1.112 2.419", "O -3.053 -1.614 -0.195", "H 2.088 -1.918 -0.374", "H 3.223 0.042 -1.235", "H 2.264 0.080 1.001", "H 1.701 3.782 1.527", "H 2.441 2.763 -0.433", "H 0.736 4.360 -0.532", "H -0.215 1.917 0.688", "H -0.238 -3.138 -0.206", "H -1.672 -2.679 0.175", "H -0.460 -1.833 1.765", "H -0.582 -0.296 1.938", "H -3.453 -1.766 -1.064", "H -2.526 -0.794 -0.299"], "the products' complex": ["F 1.599 2.076 -0.132", "Si 1.467 0.474 -0.508", "F 2.616 0.687 -1.785", "Si -0.010 -0.377 -2.142", "Si -2.335 2.204 0.141", "O 0.146 0.246 0.664", "O 0.464 0.616 2.043", "O 1.544 -2.937 1.353", "O -1.163 -2.072 1.223", "O 2.526 -0.479 0.384", "H -1.354 -0.811 -1.676", "H 0.627 -1.558 -2.795", "H -0.220 0.639 -3.212", "H -3.467 3.162 0.035", "H -2.874 0.859 0.443", "H -1.447 2.662 1.238", "H -0.030 1.450 2.139", "H -1.600 2.195 -1.144", "H 0.578 -2.771 1.333", "H -0.766 -1.208 0.950", "H -1.628 -2.390 0.434", "H 3.401 -0.577 -0.018", "H 1.926 -2.092 1.031"], "intermediate 2": ["F -2.120 0.663 -1.430", "Si -0.443 0.802 -1.024", "F 1.363 0.966 -0.608", "Si -0.152 2.847 -2.153", "Si 0.151 -1.289 -1.928", "O 2.519 0.227 1.631", "O 1.324 0.352 2.431", "O 0.417 -2.150 2.560", "O -0.828 0.830 0.623", "O -2.015 -1.477 1.515", "H -1.393 3.412 -2.757", "H 0.835 2.704 -3.263", "H 0.396 3.889 -1.236", "H -0.996 -2.115 -2.407", "H 1.076 -1.130 -3.089", "H 0.882 -2.108 -0.918", "H 1.025 -0.601 2.530", "H -0.500 -2.015 2.208", "H 0.300 -2.487 3.461", "H -0.061 0.817 1.233", "H 2.181 0.477 0.732", "H -1.685 -0.618 1.150", "H -2.275 -1.997 0.740"], "saddle 2": ["F 2.969 -0.118 -1.472", "Si 1.943 -0.244 -0.150", "F 3.121 -0.663 0.924", "Si 1.336 1.994 0.149", "Si 0.662 -2.097 -0.776", "O -1.756 0.206 1.580", "O -2.504 -0.980 1.998", "O -2.451 0.539 -0.902", "O -0.136 0.645 -2.358", "O 0.625 -0.526 1.731", "H 1.933 2.475 1.428", "H 1.856 2.864 -0.940", "H -0.131 2.178 0.241", "H 1.108 -3.280 0.014", "H 0.844 -2.431 -2.214", "H -0.784 -1.901 -0.518", "H -2.910 -0.692 2.832", "H -2.931 1.379 -0.938", "H -2.190 0.421 0.076", "H 1.006 -0.170 2.547", "H -0.229 0.002 -3.075", "H -0.994 0.601 -1.863", "H -0.386 -0.202 1.689"]}, "notes_on_the_results": {"doubts": ["A side branch leads to intermediate 2, with another of the molecules bound to the centre. By our calculation of a like case, in which that molecule is the etchant, breaking the named bond from there, or one like it, is easier than returning to the path. That rival reaction may well be the main one, and the barrier leaves its branch out."]}, "run_times": ["search by a learned potential (OrbMol-v2) plus a model of solvation, 4 runs (11 to 23 atoms): 17 to 987 s each on 16 vCPUs (AMD EPYC, Intel Xeon).", "convergence of saddles, with the descents to their ends, by B3LYP-D4 in C-PCM water, in PySCF, 7 runs (23 atoms): 256 to 942 s each on 8 vCPUs (AMD EPYC).", "relaxation of the lowest candidates by B3LYP-D4 in C-PCM water, in PySCF, 4 runs (23 atoms): 228 to 328 s each on 8 vCPUs (AMD EPYC).", "vibrations by B3LYP-D4 in C-PCM water, in PySCF, 7 runs (23 atoms): 440 to 1,449 s each on 16 vCPUs (AMD EPYC, Intel Xeon).", "def2-TZVPD single points in PySCF, in four functionals in SMD water, and in ωB97M-V also in C-PCM and a vacuum, 15 runs (4 to 23 atoms): 22 to 762 s each on 4 vCPUs (AMD EPYC, Intel Xeon).", "relaxation of the lowest candidates by B3LYP-D4 in C-PCM water, in PySCF, 6 runs (4 to 12 atoms): 15 to 139 s each on 4 vCPUs (AMD EPYC).", "vibrations by B3LYP-D4 in C-PCM water, in PySCF, 6 runs (4 to 12 atoms): 13 to 170 s each on 4 vCPUs (AMD EPYC).", "search by a learned potential (OrbMol-v2) plus a model of solvation, with no result as it stopped with an error: 42 s on 16 vCPUs (Intel Xeon).", "search by a learned potential (OrbMol-v2) plus a model of solvation, 3 runs (4 to 10 atoms): 16 to 60 s each on 4 vCPUs (AMD EPYC)."]}